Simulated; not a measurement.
{"formula": "KZnF3", "space_group": "Pm-3m", "property": "a first look at the mean thermal expansion and, from orthorhombic up, each axis's", "method": {"name": "quasi-harmonic phonons in a learned potential, starting from the crystal as relaxed in r²SCAN", "program": "the learned potential PET-OMAD", "settings": {"potential": "PET-OMAD"}, "run_in": "PET-OMAD", "by_quantity": ["bulk modulus: PET-OMAD, Reuss's bound at 300 K, on a structure that the potential relaxed and DFT didn't", "Grüneisen parameter, linear thermal expansion: PET-OMAD, quasi-harmonic to first order, on a structure that the potential relaxed and DFT didn't, at 300 K", "heat capacity: PET-OMAD, quasi-harmonic to first order, at constant pressure, on a structure that the potential relaxed and DFT didn't, at 300 K", "mean linear thermal expansion: PET-OMAD, quasi-harmonic to first order, on a structure that the potential relaxed and DFT didn't"], "in_general": "The potential, not DFT, relaxes the crystal, whose phonons are calculated with it pulled and pushed. Grüneisen's relation gives the expansion, at the volume of 0 K. A potential's phonons can change erratically with strain. Which axis expands most is often wrong. The potential gives the forces and stresses. Our own scripts relax the crystal and take its compliance and force constants by finite differences, phonopy interpolates those, and the scripts sum over the modes.", "caveats": ["This first-order formula was chosen here over the full quasi-harmonic one because it matched measured expansions better, and this crystal may have been among those compared."]}, "values": {"mean_linear_thermal_expansion_at_300_K_by_a_learned_potential_in_10⁻⁶/K": 15.9, "mean_linear_thermal_expansion_from_300_to_1000_K_by_a_learned_potential_in_10⁻⁶/K": 17.4, "mean_Grüneisen_parameter_at_300_K_by_a_learned_potential": 1.28, "thermal_pressure_coefficient_at_300_K_by_a_learned_potential_in_MPa/K": 3.6, "Reuss_bulk_modulus_at_300_K_by_a_learned_potential_in_GPa": "72.7 (and 77.9 at 0 K without vibrations)", "heat_capacity_at_constant_pressure_at_300_K_by_a_learned_potential_in_J/(K·mol_of_atoms)": 23.1, "thermal_expansion_along_a_at_300_K_by_a_learned_potential_in_10⁻⁶/K": 15.9, "thermal_expansion_along_b_at_300_K_by_a_learned_potential_in_10⁻⁶/K": 15.9, "thermal_expansion_along_c_at_300_K_by_a_learned_potential_in_10⁻⁶/K": 15.9}, "structure": {"cell": {"a": 4.046}, "sites": [["K", "1a", 0, 0, 0], ["Zn", "1b", 0.5, 0.5, 0.5], ["F", "3c", 0, 0.5, 0.5]], "relaxed_in": "r²SCAN", "starting_structure": "a measured one from the Crystallography Open Database"}, "notes_on_the_results": {"notes": ["Thermal expansion, quasi-harmonic to first order, in the learned potential PET-OMAD, which learned PBEsol. The potential itself relaxed the crystal, to 13.32 Å³ per atom, and every value here is for that structure, which DFT didn't relax. The phonons are on a dense mesh, with the crystal pulled and pushed a little. It leaves out electrons, spins, defects, melting and other changes of phase, and any anharmonicity beyond the modes' shift with strain.", "At 300 K the mean linear coefficient is 15.9 × 10⁻⁶/K. The mean coefficient is 8.6 at 100 K, 13.9 at 200 K, 16.8 at 400 K, 17.3 at 500 K, 17.7 at 700 K and 17.9 at 1000 K, and averages 17.4 from 300 to 1000 K. The modes and the stiffness are kept as at 0 K, so a real crystal's coefficient usually rises further when hot.", "At 300 K the coefficient is the mean Grüneisen parameter, 1.28, times the heat capacity, 2.80 J/(K cm³), over three times the bulk modulus, 75.2 GPa by Reuss's bound, all at the volume that zero-point motion gives at 0 K. The first two multiply to the thermal pressure coefficient, by which the pressure rises at fixed volume: 3.60 MPa/K.", "The lowest third of the modes, at 97 cm⁻¹ on average and with 50% of their kinetic energy on K, have a Grüneisen parameter of 1.23, and add 5.5 × 10⁻⁶/K to the mean coefficient. For the middle third (166 cm⁻¹, 68% on F) those are 0.86 and 3.7, and for the highest (337 cm⁻¹, 75% on F) 1.86 and 6.8.", "Zero-point motion changes the static crystal's volume by +0.94%, and warming to 300 K by a further +0.91%. That takes the bulk modulus from the static crystal's 77.9 GPa to 72.7. The heat capacity at 300 K is 22.7 J/(K·mol of atoms) at constant volume, and 23.1 at constant pressure."]}, "run_times": {"this_calculation": ["The learned potential PET-OMAD, relaxation (5 atoms): 9 s on 4 vCPUs (AMD EPYC).", "The learned potential PET-OMAD, relaxation, and quasi-harmonic phonons in supercells (5-atom unit cell): 41 s on 4 vCPUs (AMD EPYC).", "Together these used 3.3 vCPU-minutes."]}}